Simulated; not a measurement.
{"formula": "CaNi3CoO8", "space_group": "R-3m", "property": "phonon spectrum", "method": {"name": "harmonic phonons by finite displacements in r²SCAN+U", "program": "Our DFT code for the forces and phonopy 4.13 for the interpolation, with our own scripts for the force constants and sums", "known_error": "In our tests of r²SCAN, 11 of 136 crystals with a measured structure had an imaginary mode, and in 7 crystals whose lowest mode was at 20i to 73i cm⁻¹, VASP's lay within 9 cm⁻¹ of it."}, "notes": ["The force constants are from frozen waves at 4 distinct wavevectors, on a superlattice that is at least 11 Å across.", "The electrons are smeared by 0.15 eV, which weakens any anomaly that comes from the Fermi surface.", "The zone's boundary is listed only where a wave doubles the cell.", "The k-points can move a metal's low modes far: in our tests a denser mesh raised one by half in one metal, and made a large imaginary one real in another.", "The spectrum is that of this magnetic state, and weak moments that the real metal lacks could hide an instability.", "The dispersion's lines are in the reciprocal axes of the conventional cell, and run from Γ up to the wave that doubles the primitive cell. A point with * is interpolated, which is least sure for the lowest branches, and can make a real mode imaginary.", "A negative frequency is an imaginary one.", "Wavevectors q are in the reciprocal axes of the conventional cell.", "The remaining notes are on the crystal's structure and ground state.", "r²SCAN+U can choose the wrong magnetic order, or give one to a crystal that really has none."], "caution": "Some of these results are doubtful; see the notes after them.", "structure": {"cell": {"a": 5.596, "c": 16.502}, "sites": [["Ca", "3a", 0, 0, 0], ["Ni", "9d", 0.5, 0, 0.5], ["Co", "3b", 0, 0, 0.5], ["O", "6c", 0, 0, 0.2232], ["O", "18h", 0.1671, 0.8329, 0.1058]], "relaxed_in": "r²SCAN+U (U = 2.4 eV on Ni and 2.3 eV on Co)", "starting_structure": "a calculated one, made by putting other elements into a structure from the Materials Project or the Crystallography Open Database and relaxing it with the learned potential PET-OMat"}, "values": {"has_imaginary_modes": null, "most_imaginary_frequency_cm-1": null, "most_imaginary_at": null, "highest_frequency_cm-1": null, "optical_frequencies_at_gamma_cm-1": null, "frequencies_at_zone_boundary_cm-1": null, "dispersion_cm-1": null, "density_of_states": null, "mean_frequency_cm-1": null, "zero_point_energy_meV_per_atom": null, "vibrational_entropy_J_per_K_mol_atoms": null, "isochoric_heat_capacity_J_per_K_mol_atoms": null}, "ground_state": {"method": "r²SCAN+U", "program": "our DFT code", "energy_above_hull_meV_per_atom": 52, "magnetic_order": "ferromagnetic", "kind_of_order_is_decided_in_this_method": false}, "notes_on_the_results": {"notes": ["The imaginary modes weren't calculated again with more k-points, although too few can make one where the bands are steep.", "There are imaginary modes at 4 of the 4 wavevectors that were calculated. The lowest calculated mode is 1636i cm⁻¹ at q = (1/2, 0, 1/2). It has 99% of its kinetic energy on O, and moves the atoms mostly perpendicular to c. O moves furthest. So the crystal, as calculated, would distort at 0 K. But the noise in the force constants is put at 3.42 eV/Å², far above the usual. With a Hubbard U that can mean that the slightest shifts rearrange the electrons, so that the forces aren't proportional to them. The size of that frequency then means little.", "The sums over the modes don't count as values, since they need every mode to be real. With every imaginary mode, which is 10.1% of all, taken as a real one of the same size, the sums over the zone give a mean frequency of 438 cm⁻¹, a zero-point energy of 81.4 meV per atom, and at 298 K an entropy of 15.7 and a heat capacity of 17.3 J/(K·mol of atoms). The lowest gap in the spectrum runs from 461 to 468 cm⁻¹.", "With a Hubbard U, so large an imaginary mode, beside unusually noisy force constants, probably means that the electrons' calculated state is itself unstable, or nearly so, to an order of charges or orbitals that its cell or symmetry leaves out. It then doesn't show that the real crystal distorts. So none of its frequencies counts as a value.", "It's calculated as a metal, without LO–TO splitting, so if the real crystal has a gap, the top of each band of modes may be too low.", "The forces are those of its calculated ferromagnetic order at 0 K.", "r²SCAN can invent an imaginary mode in a magnetic metal: in our test it gave a stable ferromagnet (hcp Co) a large one, in two programs. But 10% of the modes in its spectrum are imaginary, against 1% in that test.", "The remaining notes are on the crystal's structure and ground state.", "The magnetic order is undecided, since the lowest states are too close to rank with confidence.", "The ground state's Fermi level lies about 0.5 eV above a gap of about 0.9 eV, with 1 electron between them for every 13 atoms.", "The crystal comes out as a metal with its U, which suits insulators: a U favours moments, and an order of charges or orbitals that would open a gap can be missed."]}, "run_times": {"this_property": ["Our DFT code, r²SCAN+U single point, 46 runs (spin-polarised): from 13 s (13 atoms, 400 k-points) to 3.7 min (26 atoms, 200 k-points) on 16 vCPUs (AMD EPYC), summing to 1.9 h.", "phonopy, phonon spectrum and thermal properties from given force constants (13 atoms): 2 s on 4 vCPUs (AMD EPYC).", "phonopy, phonon density of states from given force constants (13 atoms): 1 s on 4 vCPUs (AMD EPYC).", "phonopy, phonon dispersion from given force constants (13 atoms): 1 s on 4 vCPUs (AMD EPYC).", "Together these used 30 vCPU-hours."]}}